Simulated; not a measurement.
{"formula": "CuGaTe2", "space_group": "I-42d", "property": "the elastic constants, and the bulk, shear and Young's moduli", "method": {"name": "small strains, starting from the crystal as relaxed in revPBE+D3", "program": "our DFT code", "run_in": "revPBE+D3", "as_run": ["Our DFT code strained the relaxed crystal, in revPBE+D3."], "in_general": "The cell is strained slightly along each independent direction, its atoms are relaxed, and the elastic constants are read from the stresses, in the ground state's own method and magnetic order. The moduli are Hill's means for a dense polycrystal at 0 K. They say how a perfect crystal gives at first, and nothing of when it yields or breaks. Our DFT code, VASP or ABINIT gives the forces and stresses, and our own scripts fit the constants to them. Outside our DFT code they also relax the atoms, and they correct VASP's stress for its cutoff."}, "notes": ["Our DFT code strained the relaxed crystal, in revPBE+D3."], "values": {"bulk_modulus_in_GPa": 57, "shear_modulus_in_GPa": 25, "Young's_modulus_in_GPa": 66}, "structure": {"cell": {"a": 5.974, "c": 11.911}, "sites": [["Cu", "4a", 0, 0, 0], ["Ga", "4b", 0, 0, 0.5], ["Te", "8d", 0.2371, 0.25, 0.125]], "relaxed_in": "revPBE+D3", "starting_structure": "a calculated one from the Materials Project"}, "notes_on_the_results": {"notes": ["Elastic constants in GPa (atoms relaxed under strains of about 1%, x along a and y in the plane of a and b): C₁₁ = 78.1, C₁₂ = 47.0, C₁₃ = 46.6, C₃₃ = 77.4, C₄₄ = 34.7, C₆₆ = 35.4.", "A polycrystal, by Hill's mean: bulk modulus 57.1 GPa, shear modulus 25.2 GPa, Young's modulus 66.0 GPa, Poisson's ratio 0.31."]}, "run_times": {"this_calculation": ["Our DFT code, revPBE+D3 relaxation in a fixed cell for the elastic constants, 2 runs (8 atoms, 245 k-points): 21 s (4 steps) and 55 s (5 steps) on 16 vCPUs.", "Our DFT code, revPBE+D3 relaxation in a fixed cell for the elastic constants, 2 runs (8 atoms, 245 k-points, 5 steps): 64 to 66 s each on 4 vCPUs (AMD EPYC).", "Together these used 29 vCPU-minutes."]}}